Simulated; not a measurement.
{"material": "amorphous SiO₂/largely crystalline HfO₂ with an oxide layer of 50% Be and 50% Ra", "family": "dipole layers between amorphous silica and largely crystalline hafnia", "design": {"dopant": "Ra", "codopant": "Be", "share": 50}, "added_cations_1e14_per_cm2": {"Be": 3.63, "Ra": 3.63}, "method": "Learned potentials made this structure. NEP89 quenched the two films, and PET-MAD relaxed them, and then, with every mass set to 25 u, melted the middle of the stack at 5000 K, held it at 3200 K for 4.5 ps, cooled it to 1400 K in 9 ps and then to 100 K, and relaxed it. r²SCAN at 500 eV (PAW, Γ point, dipole correction) then relaxed it for up to 12 steps, towards 0.12 eV/Å. Atoms tagged 0 stayed where the potentials put them, and those tagged 2 moved as one body. The undoped stacks' and crystalline oxides' values were calculated beforehand in the DFT code, with the same PAW files. A threshold shift is the vacuum step of a blank, which is the same stack with a layer of HfO₂, less this stack's.", "check_against_measurements": "This method missed its check: for six elements, differences between mean shifts were 0.32 V off, where 0.25 was allowed and predicting no change gives 0.44. That supports a large change's direction, and not its size. The other quantities are unchecked. No measured shift was compared for Be. No measured shift was compared for Ra.", "limits": "There is no silicon channel, gate metal or fixed charge, and the layer was put at the interface by hand. The potentials have no explicit long-range electrostatics. PET-MAD's energies favour large dipoles more than r²SCAN's do, so it probably exaggerates differences between layers. The slab's free faces can set its gap. The melt's height is fixed by an assumed volume for each oxide, which the added thickness mostly repeats.", "note": "This is one small glass. Its step scatters from glass to glass by 0.6 to 1.2 V, depending on the layer, so only the mean of many is a prediction. A state's shares are as the DFT code divides it among the atoms, and another division would give other shares.", "zero_of_the_shifts": "The blank only adds HfO₂ to HfO₂, which should shift nothing, yet its vacuum step lies 0.26 ± 0.05 V from that of the stack with no layer, for an unknown cause. So the zero of these shifts is unsure by about that much, and those from the blank were mostly more negative than the measured ones.", "threshold_shift_of_all_cells_V": {"mean": -0.628, "standard_error": 0.077, "cells": 128, "mean_from_the_stack_with_no_layer": -0.363}, "r2SCAN": {"vacuum_step_hafnia_less_silica_eV": -1.522, "slab_gap_eV": 3.984, "highest_filled_state_shares": {"Si": 0.0, "O": 0.94, "Hf": 0.04, "Be": 0.01, "Ra": 0.01}, "lowest_empty_state_shares": {"Si": 0.0, "O": 0.42, "Hf": 0.56, "Be": 0.0, "Ra": 0.01}, "threshold_shift_V": -0.5, "largest_force_left_eV_per_angstrom": 0.059, "dopants": {"Be": {"effective_coordination_number": 2.85, "oxygen_bond_angstrom": 1.534, "share_of_its_oxygens_on_Si": 0.67, "share_of_its_oxygens_on_Hf": 0.33}, "Ra": {"effective_coordination_number": 7.0, "oxygen_bond_angstrom": 2.859, "share_of_its_oxygens_on_Si": 0.31, "share_of_its_oxygens_on_Hf": 0.73}}, "Si_O_Si_bridges": 44, "oxygens_on_one_Si": 8, "O_O_bonds": 0}, "structure_from_the_learned_potentials": {"cell_angstrom": [10.5, 10.5, 29.0], "elements": "Si O Si O Si O Si Si O O O Si O Si O O O Si O O O O Si O Si O O O O Si O O O O O O Si Si Si Si Si O O O O O Si O O O O O O O O O Si O O O Si Si O O O Si O Si O O Si Si O O Hf Hf O O Hf O Hf O O O O Hf Hf O Hf O Hf O O Hf O O O O O Hf O Hf O O O O Hf O O O O Hf O O Hf O O Hf Hf O O Hf O Hf Hf O Hf O O O Hf O O O Hf O O O O O O Hf Hf O Be O O O Ra Be Be O O O Ra O Ra Be O Ra", "tags": "0101000011111101111111011001100100101110100001111000001000010100110100101212211221211221122211122111212111112212111122111222121212212212221212221111111111111111", "positions_angstrom": [[3.743, 9.258, 7.452], [4.246, 1.004, 10.726], [0.996, 9.025, 6.611], [2.523, 2.855, 10.324], [5.669, 6.847, 7.618], [3.729, 0.395, 7.666], [1.188, 6.043, 6.292], [9.689, 3.949, 6.06], [0.985, 3.317, 17.644], [2.926, 5.717, 14.021], [7.73, 3.546, 12.484], [8.713, 1.059, 9.501], [1.117, 7.552, 10.482], [1.457, 3.878, 11.032], [6.398, 7.084, 9.044], [5.723, 8.028, 13.55], [3.817, 9.691, 12.468], [6.377, 4.241, 11.793], [2.607, 4.811, 11.726], [8.684, 10.152, 10.33], [5.272, 3.314, 11.087], [0.285, 3.371, 12.097], [3.985, 4.706, 6.413], [3.256, 3.939, 19.093], [2.159, 9.99, 12.291], [5.349, 4.508, 5.487], [6.988, 3.467, 7.321], [8.952, 2.216, 10.61], [1.824, 9.961, 10.677], [10.188, 5.199, 8.726], [9.614, 4.097, 7.687], [9.89, 8.69, 12.214], [8.946, 6.193, 9.01], [3.477, 3.138, 6.651], [5.597, 9.017, 11.037], [4.702, 2.614, 8.733], [6.778, 9.201, 14.086], [4.8, 8.315, 12.224], [4.144, 2.484, 10.239], [4.295, 1.884, 7.348], [9.214, 2.748, 12.12], [2.595, 9.152, 6.303], [4.532, 5.652, 7.663], [8.241, 4.316, 5.355], [0.747, 9.041, 8.222], [0.451, 4.599, 9.997], [3.72, 5.554, 12.627], [7.97, 7.663, 11.008], [9.381, 1.694, 13.318], [8.18, 1.117, 6.316], [0.695, 7.567, 5.944], [9.844, 1.242, 8.326], [0.072, 10.287, 6.123], [0.232, 5.026, 5.474], [1.72, 8.538, 12.935], [2.716, 5.594, 5.888], [6.854, 4.629, 6.169], [5.634, 1.477, 6.536], [7.288, 1.22, 8.727], [5.864, 10.302, 14.832], [9.772, 1.103, 6.674], [8.476, 9.094, 11.536], [5.046, 8.304, 7.116], [3.22, 8.6, 8.846], [7.039, 5.274, 10.756], [7.621, 6.535, 9.92], [6.85, 6.189, 6.679], [1.719, 8.778, 9.532], [0.929, 5.877, 7.902], [10.278, 2.436, 5.876], [0.643, 7.652, 12.062], [7.044, 1.832, 7.231], [2.216, 8.204, 19.842], [3.402, 3.141, 21.632], [4.401, 2.309, 18.448], [2.153, 6.633, 23.219], [6.256, 4.888, 23.643], [7.618, 9.711, 12.796], [1.769, 10.143, 19.794], [1.006, 4.884, 23.645], [2.154, 3.135, 23.219], [10.439, 1.178, 20.031], [8.651, 3.135, 21.633], [3.883, 7.907, 16.51], [5.293, 4.963, 12.897], [10.065, 8.383, 22.115], [7.403, 3.136, 23.219], [10.242, 8.586, 19.997], [1.516, 3.25, 19.6], [1.009, 8.384, 23.639], [4.816, 8.387, 22.114], [5.93, 10.137, 21.829], [8.711, 9.991, 17.218], [1.619, 1.262, 16.888], [6.195, 8.916, 17.346], [1.008, 1.386, 23.642], [8.65, 6.638, 21.632], [0.78, 5.377, 15.484], [0.75, 10.179, 18.046], [6.762, 6.932, 19.796], [3.449, 4.889, 23.591], [0.672, 6.8, 19.409], [0.679, 6.632, 21.829], [0.312, 1.466, 15.441], [7.581, 0.987, 19.384], [9.873, 6.506, 17.869], [5.963, 10.128, 19.151], [7.621, 8.75, 19.5], [0.681, 3.136, 21.829], [3.4, 10.135, 21.631], [3.375, 2.237, 16.686], [10.066, 4.884, 22.116], [5.14, 8.327, 20.061], [7.385, 5.087, 19.942], [4.466, 9.883, 16.374], [8.927, 3.323, 18.121], [8.7, 1.389, 23.59], [2.152, 10.134, 23.216], [9.152, 10.182, 19.17], [7.742, 8.516, 15.221], [5.524, 0.814, 17.47], [10.066, 1.386, 22.115], [6.258, 1.386, 23.644], [7.402, 6.636, 23.218], [7.598, 3.172, 19.475], [3.45, 8.386, 23.589], [3.772, 7.674, 18.516], [3.45, 1.387, 23.584], [2.416, 1.459, 19.092], [8.697, 4.887, 23.587], [4.816, 4.887, 22.116], [6.056, 3.364, 18.243], [8.701, 8.386, 23.591], [8.65, 10.137, 21.634], [9.972, 4.722, 16.949], [5.929, 3.136, 21.83], [3.4, 6.636, 21.632], [6.258, 8.388, 23.642], [0.312, 4.892, 20.023], [0.677, 10.135, 21.829], [3.766, 9.745, 18.445], [4.818, 1.386, 22.113], [7.404, 10.136, 23.22], [5.929, 6.638, 21.828], [0.317, 1.311, 13.884], [0.468, 6.318, 12.913], [4.975, 1.238, 20.046], [5.415, 6.388, 18.435], [3.165, 4.824, 16.443], [1.286, 5.682, 14.053], [7.558, 9.162, 16.69], [1.485, 0.67, 13.088], [3.987, 6.982, 11.897], [2.565, 10.287, 15.898], [7.97, 1.877, 15.782], [8.44, 4.574, 15.784], [0.589, 8.466, 15.729], [4.748, 10.257, 11.163], [2.145, 6.438, 18.135], [6.502, 6.166, 15.832]]}, "structure_after_r2SCAN": {"cell_angstrom": [10.5, 10.5, 29.0], "elements": "Si O Si O Si O Si Si O O O Si O Si O O O Si O O O O Si O Si O O O O Si O O O O O O Si Si Si Si Si O O O O O Si O O O O O O O O O Si O O O Si Si O O O Si O Si O O Si Si O O Hf Hf O O Hf O Hf O O O O Hf Hf O Hf O Hf O O Hf O O O O O Hf O Hf O O O O Hf O O O O Hf O O Hf O O Hf Hf O O Hf O Hf Hf O Hf O O O Hf O O O Hf O O O O O O Hf Hf O Be O O O Ra Be Be O O O Ra O Ra Be O Ra", "tags": "0101000011111101111111011001100100101110100001111000001000010100110100101212211221211221122211122111212111112212111122111222121212212212221212221111111111111111", "positions_angstrom": [[3.743, 9.258, 7.452], [4.197, 1.045, 10.76], [0.996, 9.025, 6.611], [2.539, 2.913, 10.287], [5.669, 6.847, 7.618], [3.729, 0.395, 7.666], [1.188, 6.043, 6.292], [9.689, 3.949, 6.06], [1.354, 3.168, 17.368], [3.061, 5.877, 13.913], [7.784, 3.523, 12.457], [8.722, 1.04, 9.484], [1.2, 7.522, 10.454], [1.49, 3.927, 11.022], [6.398, 7.084, 9.044], [5.937, 8.103, 13.382], [3.916, 9.662, 12.378], [6.432, 4.219, 11.77], [2.667, 4.863, 11.687], [8.769, 10.071, 10.157], [5.307, 3.319, 11.061], [0.325, 3.395, 12.074], [3.985, 4.706, 6.413], [3.595, 3.815, 18.836], [2.267, 10.007, 12.22], [5.349, 4.508, 5.487], [6.988, 3.467, 7.321], [8.975, 2.138, 10.639], [1.856, 9.964, 10.625], [10.188, 5.199, 8.726], [9.614, 4.097, 7.687], [9.969, 8.683, 12.091], [8.946, 6.193, 9.01], [3.477, 3.138, 6.651], [5.678, 9.115, 10.88], [4.702, 2.614, 8.733], [7.009, 9.269, 13.92], [4.962, 8.351, 12.086], [4.146, 2.513, 10.239], [4.295, 1.884, 7.348], [9.276, 2.719, 12.126], [2.595, 9.152, 6.303], [4.532, 5.652, 7.663], [8.241, 4.316, 5.355], [0.747, 9.041, 8.222], [0.458, 4.625, 9.996], [3.825, 5.626, 12.533], [7.977, 7.652, 10.997], [9.508, 1.684, 13.323], [8.18, 1.117, 6.316], [0.695, 7.567, 5.944], [9.844, 1.242, 8.326], [0.072, 10.287, 6.123], [0.232, 5.026, 5.474], [1.792, 8.577, 12.882], [2.716, 5.594, 5.888], [6.854, 4.629, 6.169], [5.634, 1.477, 6.536], [7.288, 1.22, 8.727], [6.143, 10.378, 14.685], [9.772, 1.103, 6.674], [8.57, 9.086, 11.412], [5.046, 8.304, 7.116], [3.22, 8.6, 8.846], [7.086, 5.248, 10.726], [7.626, 6.529, 9.911], [6.85, 6.189, 6.679], [1.73, 8.769, 9.518], [0.929, 5.877, 7.902], [10.278, 2.436, 5.876], [0.727, 7.665, 12.031], [7.044, 1.832, 7.231], [2.851, 8.065, 19.701], [4.115, 3.09, 21.436], [4.833, 2.241, 18.291], [2.866, 6.582, 23.023], [6.969, 4.837, 23.446], [7.749, 9.826, 12.6], [2.396, 9.995, 19.574], [1.719, 4.833, 23.449], [2.866, 3.085, 23.022], [11.043, 1.181, 19.835], [9.364, 3.084, 21.437], [4.452, 7.889, 16.296], [5.37, 4.975, 12.859], [10.778, 8.332, 21.918], [8.116, 3.085, 23.023], [10.921, 8.562, 19.816], [1.842, 3.071, 19.31], [1.722, 8.333, 23.443], [5.528, 8.337, 21.918], [6.643, 10.086, 21.633], [9.198, 9.842, 17.041], [2.022, 1.132, 16.661], [6.677, 8.889, 17.223], [1.721, 1.335, 23.446], [9.363, 6.588, 21.436], [1.019, 5.318, 15.379], [1.246, 10.09, 17.884], [7.319, 6.859, 19.532], [4.162, 4.838, 23.395], [1.268, 6.732, 19.224], [1.392, 6.581, 21.633], [0.587, 1.285, 15.344], [8.176, 0.908, 19.187], [10.311, 6.5, 17.812], [6.559, 10.079, 18.972], [8.242, 8.68, 19.341], [1.394, 3.085, 21.632], [4.112, 10.084, 21.435], [3.855, 2.024, 16.488], [10.779, 4.833, 21.92], [5.75, 8.253, 19.845], [7.693, 4.978, 19.967], [4.834, 9.896, 16.237], [9.392, 3.34, 18.178], [9.413, 1.338, 23.394], [2.865, 10.083, 23.02], [9.738, 10.093, 18.976], [8.038, 8.571, 14.977], [6.003, 0.752, 17.34], [10.779, 1.335, 21.919], [6.97, 1.335, 23.448], [8.114, 6.586, 23.022], [7.978, 3.09, 19.415], [4.163, 8.335, 23.393], [4.344, 7.579, 18.275], [4.163, 1.337, 23.388], [2.947, 1.35, 18.915], [9.41, 4.836, 23.391], [5.528, 4.836, 21.919], [6.523, 3.28, 18.089], [9.414, 8.336, 23.395], [9.363, 10.086, 21.437], [10.296, 4.706, 16.886], [6.642, 3.085, 21.634], [4.113, 6.585, 21.436], [6.971, 8.338, 23.445], [0.88, 4.837, 19.82], [1.39, 10.084, 21.633], [4.214, 9.661, 18.295], [5.531, 1.335, 21.917], [8.117, 10.085, 23.024], [6.642, 6.587, 21.631], [0.468, 1.28, 13.808], [0.55, 6.349, 12.902], [5.601, 1.219, 19.863], [5.973, 6.312, 18.186], [3.458, 4.647, 16.199], [1.457, 5.721, 13.977], [7.99, 9.109, 16.486], [1.642, 0.748, 12.952], [4.184, 6.996, 11.737], [2.933, 10.153, 15.68], [8.214, 1.872, 15.865], [8.722, 4.602, 15.821], [0.817, 8.399, 15.642], [4.799, 10.31, 11.108], [2.648, 6.451, 17.852], [6.755, 6.207, 15.5]]}, "run_times": ["melt and quench of 2 cells with the learned potential PET-MAD, 64 runs (160 atoms): 2,158 to 6,108 s each on 4 vCPUs (AMD EPYC, Intel Xeon).", "r²SCAN relaxation, 128 runs (160 atoms): 242 to 1,417 s each on 16 vCPUs (AMD EPYC, Intel Xeon).", "HSE06 single point, 4 runs (160 atoms): 644 to 973 s each on 16 vCPUs (AMD EPYC, Intel Xeon)."]}